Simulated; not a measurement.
{"formula": "Fe4O5", "space_group": "Cmc2_1", "property": "the elastic constants, and the bulk, shear and Young's moduli", "method": {"name": "small strains, starting from the crystal as relaxed in r²SCAN+D4", "program": "our DFT code", "run_in": "r²SCAN+D4", "as_run": ["Our DFT code strained the relaxed crystal, in r²SCAN+D4."], "in_general": "The cell is strained slightly along each independent direction, its atoms are relaxed, and the elastic constants are read from the stresses, in the ground state's own method and magnetic order. The moduli are Hill's means for a dense polycrystal at 0 K. They say how a perfect crystal gives at first, and nothing of when it yields or breaks. Our DFT code, VASP or ABINIT gives the forces and stresses, and our own scripts fit the constants to them. Outside our DFT code they also relax the atoms, and they correct VASP's stress for its cutoff.", "caveats": ["The ground state's runs didn't search the filling of the open d or f shell, so a state of lower energy, perhaps with a gap, may have been missed."]}, "notes": ["Our DFT code strained the relaxed crystal, in r²SCAN+D4."], "values": {"bulk_modulus_in_GPa": null, "shear_modulus_in_GPa": null, "Young's_modulus_in_GPa": null}, "structure": {"cell": {"a": 2.859, "b": 9.906, "c": 12.506}, "sites": [["Fe", "4a", 0, 0, 0], ["Fe", "4a", 0, 0.2289, 0.1285], ["Fe", "4a", 0, 0.2502, 0.8683], ["Fe", "4a", 0, 0.4871, 0.2531], ["O", "4a", 0, 0.1258, 0.3033], ["O", "4a", 0, 0.162, 0.712], ["O", "4a", 0, 0.3442, 0.006], ["O", "4a", 0, 0.4019, 0.4014], ["O", "4a", 0, 0.4195, 0.6106]], "relaxed_in": "r²SCAN+D4", "starting_structure": "a measured one from the Crystallography Open Database"}, "notes_on_the_results": {"notes": ["Stiffness: no result. A strained cell's electrons did not reach self-consistency."]}, "run_times": {"this_calculation": ["Our DFT code, r²SCAN+D4 relaxation in a fixed cell for the elastic constants, 2 runs (36 atoms, 432 k-points, spin-polarised): 57 min (20 steps) and 1.9 h (11 steps) on 16 vCPUs.", "Our DFT code, r²SCAN+D4 relaxation in a fixed cell for the elastic constants, with its SCF unconverged, 4 runs (36 atoms, 432 k-points, spin-polarised, 1 step): 39 min to 2.1 h each on 16 vCPUs, summing to 4.9 h.", "Together these used 124 vCPU-hours."]}}